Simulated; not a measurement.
{"formula": "Nb4MoS8", "space_group": "P6_3/mmc", "property": "band gap", "method": {"name": "HSE06, without phonons or spin–orbit coupling", "program": "dft", "known_error": "In our tests HSE06 left no gap in two magnets that are measured to have one of about 1 eV or more."}, "notes": ["The calculation keeps the crystal's symmetry, so it could miss a gap that needs orbitals or charges to order, or atoms to pair.", "Spin–orbit coupling, which is left out, can open a gap in a partly filled 4d or 5d shell.", "The remaining notes are on the crystal's structure and ground state.", "r²SCAN can give a metal moments that are too large, or that the real one lacks, and can choose the wrong order."], "structure": {"cell": {"a": 6.693, "c": 12.328}, "sites": [["Nb", "2b", 0, 0, 0.25], ["Nb", "6h", 0.4937, 0.9874, 0.25], ["Mo", "2a", 0, 0, 0], ["S", "4f", "1/3", "2/3", 0.1204], ["S", "12k", 0.1672, 0.3344, 0.6236]], "relaxed_in": "r²SCAN", "starting_structure": "a guess, made by putting other elements into another crystal's structure, and relaxing or resizing it with learned potentials"}, "values": {"band_gap_eV": 0.0}, "ground_state": {"method": "r²SCAN", "program": "dft", "energy_above_hull_meV_per_atom": 9, "band_gap_eV": 0.0, "magnetic_order": "antiferromagnetic"}, "run_times": {"this_property": ["HSE06 single point with band energies, 2 runs (52 atoms, 8 k-points, bands at 6 k-points, spin-polarised): 3.9 to 4.5 min each on 32 vCPUs (Intel Xeon).", "PBEsol+U single point, 5 runs (52 atoms, 4 k-points, spin-polarised): 23 to 52 s each on 4 vCPUs (Intel Xeon), summing to 2.8 min.", "PBEsol+U search for the lowest filling of the orbitals (52 atoms, 4 k-points, spin-polarised, light settings): 7.9 min on 16 vCPUs (Intel Xeon).", "Together these used 6.8 vCPU-hours."]}}